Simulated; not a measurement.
{"formula": "CaSb2Te4", "space_group": "R-3m", "property": "lattice thermal conductivity", "of": {"temperature_K": 300}, "method": {"name": "the phonons' Boltzmann equation with three-phonon, four-phonon and isotope scattering, and wave-like tunnelling between branches, on forces from r²SCAN+rVV10", "program": "The DFT code, phono3py 4.13 and FourPhonon 1.3, with our own scripts for the force constants", "known_error": "In our test of r²SCAN+rVV10 near 300 K on 14 crystals of layers or chains, and none of molecules, it was typically a factor of 1.4 from the measured value, and mostly too high."}, "notes": ["The crystal is taken as perfectly ordered, and any mixing of its elements on one kind of site, as in a solid solution, would usually lower the conductivity, and greatly if their masses differ widely.", "The conductivity is a mean over directions, for the perfect lattice as it is at 0 K, whether or not that survives to this temperature.", "The force constants were fitted to the forces in 114 randomly displaced supercells, with Born charges found by perturbation theory with r²SCAN.", "Across weak bonds the value is the least sure: in three layered crystals, other random supercells moved it by 11 to 24%, and the ratio of the best direction to the worst by up to 37%.", "The strongest bonds set the cubic forces' share, which says little of a loosely held atom.", "The carriers' medians are weighted by the heat that each mode carries, and that of the free path needn't be the product of the other two. These medians follow whichever modes still carry the heat, so more scattering can raise them.", "The carriers' speed along a direction is only its part that way, and the figures that name no direction are of the mean.", "Branches are counted from the lowest at each wavevector.", "The phonons' mesh has 1,521 wavevectors, and a listed mode's share of the heat is that of all its equivalent wavevectors together. The modes nearest Γ also stand for the longer waves that the mesh misses, so their shares, and those of the lowest frequencies, depend on the mesh.", "Tunnelling between branches is in the conductivity, and is left out of the shares of the heat and of the medians.", "An element's sites are numbered in the order in which the structure lists them.", "Wavevectors q are in the reciprocal axes of the conventional cell.", "The values leave out spin–orbit coupling.", "The remaining notes are on the crystal's structure and ground state.", "The ground state's two gaps alone don't show whether spin–orbit coupling has inverted the bands.", "Without spin–orbit coupling, a narrow gap in r²SCAN+rVV10 of a compound of Sb, Te, Hg or Tl can be too wide as well as too narrow.", "With spin–orbit coupling a gap in r²SCAN+rVV10 is usually too narrow, unless the bands are inverted, so it needn't be nearer the real one than the gap without."], "values": {"conductivity_W_per_m_K": 2.1, "conductivity_by_axis_W_per_m_K": {"a": 2.7, "b": 2.7, "c": 0.9}, "isotopically_pure_conductivity_W_per_m_K": 2.1, "conductivity_in_100_nm_grains_W_per_m_K": 1.6, "conductivity_by_axis_within_one_100_nm_grain_W_per_m_K": {"a": 2.1, "b": 2.1, "c": 0.56}, "frequency_below_which_heat_is_carried_in_100_nm_grains_cm-1": {"50%": 46, "90%": 105}, "percent_of_heat_by_the_lowest_three_branches_in_100_nm_grains": 53, "lattice_thermal_diffusivity_mm2_per_s": 1.7, "isochoric_heat_capacity_MJ_per_m3_K": 1.23, "heat_carriers": {"median_free_path_nm": 20, "median_speed_km_per_s": 1.4, "median_lifetime_ps": 13, "percent_of_heat_capacity_that_carries_half_the_heat": 2.9}, "heat_carriers_along_the_best_direction": {"median_speed_km_per_s": 1.2, "median_lifetime_ps": 12, "percent_of_heat_capacity_that_carries_half_the_heat": 2.1}, "heat_carriers_along_the_worst_direction": {"median_speed_km_per_s": 0.86, "median_lifetime_ps": 35, "percent_of_heat_capacity_that_carries_half_the_heat": 0.24}, "frequency_below_which_heat_is_carried_cm-1": {"50%": 39, "90%": 91}, "percent_of_heat_by_frequency_cm-1": {"0 to 20": 21, "20 to 40": 31, "40 to 60": 25, "60 to 80": 11, "80 to 100": 4, "100 to 120": 4, "over 120": 4}, "percent_of_heat_by_branch": {"1": 24, "2": 20, "3": 19, "4": 7, "5": 7, "6": 6, "7 to 21": 17}, "modes_that_carry_the_most_heat": [{"branch": 3, "at": "q = (0, 1/13, 1/3)", "equivalent_wavevectors": 6, "frequency_cm-1": 23, "speed_km_per_s": 3.1, "lifetime_ps": 41, "percent_of_heat": 2.8}, {"branch": 3, "at": "q = (1/13, 0, 0)", "equivalent_wavevectors": 6, "frequency_cm-1": 24, "speed_km_per_s": 3.3, "lifetime_ps": 26, "percent_of_heat": 2.3}, {"branch": 3, "at": "q = (0, 0, 1/3)", "equivalent_wavevectors": 2, "frequency_cm-1": 7, "speed_km_per_s": 2.6, "lifetime_ps": 380, "percent_of_heat": 2.1}, {"branch": 2, "at": "q = (1/13, 0, 1/3)", "equivalent_wavevectors": 6, "frequency_cm-1": 13, "speed_km_per_s": 1.9, "lifetime_ps": 82, "percent_of_heat": 2.1}, {"branch": 1, "at": "q = (1/13, 0, 0)", "equivalent_wavevectors": 6, "frequency_cm-1": 13, "speed_km_per_s": 2.1, "lifetime_ps": 50, "percent_of_heat": 1.9}, {"branch": 2, "at": "q = (1/13, 0, 0)", "equivalent_wavevectors": 6, "frequency_cm-1": 15, "speed_km_per_s": 2.2, "lifetime_ps": 45, "percent_of_heat": 1.7}, {"branch": 2, "at": "q = (1/13, 0, 2/3)", "equivalent_wavevectors": 6, "frequency_cm-1": 13, "speed_km_per_s": 1.6, "lifetime_ps": 130, "percent_of_heat": 1.7}, {"branch": 1, "at": "q = (1/13, 0, 1/3)", "equivalent_wavevectors": 6, "frequency_cm-1": 11, "speed_km_per_s": 1.7, "lifetime_ps": 81, "percent_of_heat": 1.6}], "heat_capacity_weighted_anharmonic_linewidth_percent_of_frequency": 1.9, "cubic_forces_at_classical_thermal_displacements_percent_of_harmonic": 22, "four_phonon_percent_of_heat_carrying_phonons_scattering": 10, "tunnelling_percent_of_conductivity": 6}, "structure": {"cell": {"a": 4.341, "c": 42.361}, "sites": [["Ca", "3a", 0, 0, 0], ["Sb", "6c", 0, 0, 0.4254], ["Te", "6c", 0, 0, 0.1309], ["Te", "6c", 0, 0, 0.2885]], "relaxed_in": "r²SCAN+rVV10", "starting_structure": "a calculated one, made by putting other elements into a structure from the Materials Project or the Crystallography Open Database and relaxing it with the learned potential PET-OMat"}, "ground_state": {"method": "r²SCAN+rVV10", "program": "dft", "energy_above_hull_meV_per_atom": 39, "magnetic_order": "none"}, "notes_on_the_results": {"notes": ["The conductivity would be 13% higher without four-phonon scattering, and 2% lower in the relaxation-time approximation.", "Our own correction for the longest sound waves, which phono3py's mesh samples poorly, gives 6% of the conductivity.", "The grains' walls are taken to scatter every phonon. The conductivity in grains includes 0.12 W/(m K) of tunnelling, which was calculated again with the walls' scattering added to the modes' widths. The values by axis within one grain include tunnelling.", "Tunnelling isn't calculated again for the mean values without four-phonon scattering and with one isotope of each element, but is held at 0.13 W/(m K).", "By the fitted force constants, the lowest optical mode at Γ is 32 cm⁻¹, moving the atoms mostly perpendicular to c, with 55% of its kinetic energy on Sb and 45% on Te (35% on Te1); and the lowest mode of the waves that double the cell, at q = (0, 0, 3/2), is 17 cm⁻¹, moving the atoms mostly perpendicular to c, with 58% of its kinetic energy on Te (30% on Te2 and 29% on Te1) and 37% on Sb. Under 40 cm⁻¹ the fit can be off by tens of cm⁻¹, and can hide a weak instability. A mode can be low because its atoms are heavy, so these shares needn't show which atom is held most loosely.", "A separate calculation of its harmonic spectrum, by frozen waves, found no imaginary mode at its own wavevectors."]}, "run_times": {"this_property": ["Drawing of randomly displaced supercells: 1 s on 4 vCPUs (Intel Xeon).", "r²SCAN+rVV10 single point, 94 runs: from 13 s (28 atoms, 2×2×2 k-mesh) to 3.8 min (35 atoms, 12 k-points) on 4 vCPUs, summing to 60 min.", "r²SCAN+rVV10 single point, 24 runs: from 6 s (21 atoms, 16 k-points) to 20 s (35 atoms, 24 k-points) on 16 vCPUs (AMD EPYC), summing to 4.2 min.", "r²SCAN DFPT permittivity and Born charges with their ground state (7 atoms, 196 k-points, further k-points of its own for the field's response): 29 s on 16 vCPUs (AMD EPYC).", "phono3py and FourPhonon, phonon Boltzmann transport with three-phonon scattering and randomly sampled four-phonon processes, after a fit of force constants to given forces (7 atoms, 1,521 three-phonon q-points): 4.7 min on 16 vCPUs (AMD EPYC).", "Together these used 6.5 vCPU-hours."]}}